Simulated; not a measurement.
{"formula": "SrNiScSe3", "space_group": "Cmcm", "property": "band gap", "method": {"name": "HSE06, without phonons or spin–orbit coupling", "program": "dft", "known_error": "In our tests on 44 magnetic insulators of 3d metals, HSE06 missed the measured gap, mostly an edge of absorption, by 0.7 eV on average, and was usually too wide."}, "notes": ["Whether the gap is direct is judged in the zone of the magnetic cell, which is twice as large as the crystal's primitive cell and folds its bands.", "HSE06 can open a false gap in a magnetic chalcogenide, pnictide or intermetallic compound of V, Cr, Fe, Co or Ni that is really a metal, or make a real gap far too wide: in one of our tests three times the measured one.", "The remaining notes are on the crystal's structure and ground state.", "Without a U, r²SCAN can turn an insulating sulfide or selenide with moments into a metal, as r²SCAN did GaV₄S₈ in our tests, though most such metals had no gap in HSE06 either.", "r²SCAN can give a metal moments that are too large, or that the real one lacks, and can choose the wrong order."], "caution": "The crystal's structure or ground state is in some doubt; see the notes after the results.", "values": {"band_gap_eV": 0.91, "gap_type": "indirect", "least_direct_gap_eV": 1.09, "sizes_of_the_largest_moments_within_atomic_spheres_μB": {"Ni": 0.93}}, "structure": {"cell": {"a": 3.968, "b": 13.464, "c": 10.091}, "sites": [["Sr", "4c", 0, 0.2484, 0.25], ["Ni", "4c", 0, 0.5249, 0.25], ["Sc", "4a", 0, 0, 0], ["Se", "4c", 0, 0.9246, 0.25], ["Se", "8f", 0, 0.3672, 0.5612]], "relaxed_in": "r²SCAN", "starting_structure": "a calculated one from the Alexandria database"}, "ground_state": {"method": "r²SCAN", "program": "dft", "energy_above_hull_meV_per_atom": 65, "band_gap_eV": 0.0, "magnetic_order": "antiferromagnetic"}, "notes_on_the_results": {"notes": ["The structure was relaxed as a metal's, since r²SCAN leaves it no gap.", "The remaining notes are on the crystal's structure and ground state.", "In its magnetic order, a distortion strains the crystal by up to 1.3% and shifts atoms by up to 0.09 Å, which is averaged out in the structure that is given."]}, "run_times": {"this_property": ["HSE06 single point with band energies, 3 runs (24 atoms, 40 k-points, spin-polarised): from 3.1 min to 3.7 min (both of those: bands at 3 k-points) on 32 vCPUs (AMD EPYC), summing to 10 min.", "PBEsol+U single point, 2 runs (24 atoms, 12 k-points, spin-polarised): 25 to 49 s each on 4 vCPUs.", "PBEsol+U search for the lowest filling of the orbitals (24 atoms, 12 k-points, spin-polarised, light settings): 9.5 min on 4 vCPUs (Intel Xeon).", "Together these used 6.1 vCPU-hours."]}}